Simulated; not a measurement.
{"formula": "Mg", "space_group": "P6_3/mmc", "property": "the optical frequencies, with the atoms that move in each", "method": {"name": "lattice dynamics at Γ, starting from the crystal as relaxed in PBE+D3", "program": "our DFT code", "run_in": "PBE+D3", "as_run": ["Our DFT code calculated the vibrations at Γ by perturbation theory in PBE+D3, for the relaxed crystal."], "in_general": "The harmonic frequencies at the zone centre of the primitive cell are calculated in the ground state's own method and magnetic order, for a metal or an insulator. They leave out the longitudinal shift, anharmonicity and the rest of the zone, so they can't show that a crystal is stable. Against 15 or more crystals' measurements, r²SCAN's and HSE06's highest frequency was typically 2 or 3% off, more if soft. Our DFT code gives the force constants, or VASP the forces on displaced atoms, from which our own scripts take them. The scripts impose the crystal's symmetry and the acoustic sum rule, and find the modes."}, "notes": ["Our DFT code calculated the vibrations at Γ by perturbation theory in PBE+D3, for the relaxed crystal."], "structure": {"cell": {"a": 3.138, "c": 5.094}, "sites": [["Mg", "2c", "1/3", "2/3", 0.25]], "relaxed_in": "PBE+D3", "starting_structure": "a measured one from the Crystallography Open Database"}, "values": {"lowest_optical_vibration_at_Γ_in_cm⁻¹": 133, "highest_vibration_at_Γ_without_the_longitudinal_shift_in_cm⁻¹": 273}, "notes_on_the_results": {"notes": ["Optical vibrations at Γ in cm⁻¹: 133 (×2), 273.", "The root mean square of all the frequencies at Γ, with the three acoustic ones as zero, is 135 cm⁻¹."]}, "run_times": {"this_calculation": ["Our DFT code, PBE+D3 DFPT Γ-point phonons with their ground state (2 atoms, 5,733 k-points): 8 s on 16 vCPUs (AMD EPYC)."]}}